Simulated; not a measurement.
{"formula": "Sr2PaP3", "space_group": "C2/m", "property": "band gap", "method": {"name": "HSE06, without phonons or spin–orbit coupling, but for the values that name the coupling", "program": "dft", "known_error": "In our three tests on gaps that end in an empty f level, HSE06 without spin–orbit coupling lay 0 to 1.1 eV above the measured optical gap."}, "notes": ["The change that spin–orbit coupling makes to the gap is from HSE06 made self-consistent with it.", "Coordinates of k are in the reciprocal axes of the conventional cell.", "The remaining notes are on the crystal's structure and ground state.", "Few compounds of Pa have been made, so a missing competing phase is likelier than usual."], "structure": {"cell": {"a": 7.295, "b": 12.633, "c": 7.352, "beta": 109.41}, "sites": [["Sr", "2a", 0, 0, 0], ["Sr", "2d", 0, 0.5, 0.5], ["Sr", "4g", 0, 0.3387, 0], ["Pa", "4h", 0, 0.1677, 0.5], ["P", "4i", 0.2136, 0, 0.7194], ["P", "8j", 0.2461, 0.1802, 0.2807]], "relaxed_in": "r²SCAN+rVV10", "starting_structure": "a calculated one from the Alexandria database"}, "values": {"band_gap_eV": 1.5, "gap_type": "indirect", "valence_top_at": "Γ", "conduction_bottom_at": "zone-boundary point k = (0, 1, 0)", "least_direct_gap_eV": 1.62, "least_direct_gap_at": "zone-boundary point k = (0, 1, 0)", "band_gap_with_spin_orbit_eV": 1.48, "least_direct_gap_with_spin_orbit_eV": 1.6}, "ground_state": {"method": "r²SCAN+rVV10", "program": "dft", "energy_above_hull_meV_per_atom": 0, "band_gap_eV": 1.22, "band_gap_with_spin_orbit_eV": 1.2, "magnetic_order": "none"}, "run_times": {"this_property": ["HSE06 single point with band energies, 2 runs (12 atoms): 79 s (18 k-points, bands at 2 k-points) and 4.6 min (60 k-points, bands at 7 k-points) on 16 vCPUs (Intel Xeon).", "HSE06+SOC single point with band energies (12 atoms, 18 k-points, bands at 2 k-points): 3.8 min on 16 vCPUs (AMD EPYC).", "Together these used 2.6 vCPU-hours."]}}